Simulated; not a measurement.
{"material": "amorphous Al₃₁Ti₃₀Hf₂₈Sr₁₁ oxide", "family": "amorphous high-κ oxides", "design": {"base": "Hf", "second": "Ti", "second_percent": 30, "third": "Sr", "third_percent": 11, "fourth": "Al", "fourth_percent": 31, "nitrogen": 0}, "nominal_atomic_percent": {"Al": 11.33, "Hf": 10.24, "O": 63.44, "Sr": 4.02, "Ti": 10.97}, "method": "One cell of this glass, which learned potentials quenched from the melt and DFT then relaxed. One cell's values scatter about the glass's. Springs kept the hot anions from pairing. So fast a quench leaves more disorder than a real glass has, and the composition may really crystallise or unmix. VASP then calculated the cells in r²SCAN+rVV10 at one k-point, without spin. A cell counts as relaxed if no force is over 0.15 eV/Å. A learned potential proposes how the ions follow a strain or a field, and directions in which it slides are pinned. That can leave one cell's modulus a fifth too high. The moduli are Voigt's averages, an upper bound. Neighbours are counted within 1.32 times the cation's usual distance to its three nearest anions, and their means are over the cations. The mean bond length averages each kind of bond's median. The formation energy is from the elements' crystals and molecules, whose runs had their own cutoff and k-meshes, with no correction. The electrons' responses are plain r²SCAN's. The spectrum is of independent electrons on a finer mesh, with the empty bands raised by HSE06's shift. Tauc's line is fitted where α is 30,000 to 200,000 per cm, and no gap is given where it ends well below the cells' lowest transitions. The index is at 633 nm, from ε∞ in a finite field, with that spectrum's dispersion.", "check_against_measurements": {"summary": "Against measurements on dense films and bulk glasses of oxides and oxynitrides, this method's mean error, and its root-mean-square error in a change, were: density 1% low and 5% (45 cases); Young's modulus 18% low and 21% (29 cases); index 1% high and 3% (34 cases); dielectric constant κ 3% low and 37% (76 cases); Tauc gap 13% low and 23% (31 cases, and 1 with no value). Over amorphous materials of all sorts, they were 1% high and 2% for 50 bond lengths, and 1% high and 13% for 53 coordination numbers. No formation energy or thermal conductivity was compared.", "properties": {"density": {"bar": "met", "least_change_taken_as_resolved": "12%"}, "Young's modulus": {"bar": "missed, with an error in a change of 21% (23% among films), against a bar of 11% and 64% for predicting no change", "least_change_taken_as_resolved": "26%"}, "refractive index": {"bar": "missed, with an error in a change of 4.1% among films, against a bar of 3.5% and 19% for predicting no change", "least_change_taken_as_resolved": "7%"}, "dielectric constant κ": {"bar": "missed, with an error in a change of 37% (45% among films), against a bar of 15% and 90% for predicting no change", "least_change_taken_as_resolved": "57%"}, "Tauc gap": {"bar": "missed, with an error in a change of 23%, against a bar of 9% and 39% for predicting no change", "least_change_taken_as_resolved": "26%"}, "mean bond length": {"bar": "missed, with an error in a change of 2.7% among films, against a bar of 2% and 22% for predicting no change", "least_change_taken_as_resolved": "4%"}, "mean coordination number": {"bar": "missed, with an error in a change of 13% (15% among films), against a bar of 10% and 69% for predicting no change", "least_change_taken_as_resolved": "17%"}}}, "atoms_in_the_cell": {"Al": 12, "Hf": 11, "O": 66, "Sr": 4, "Ti": 11}, "density_g_per_cm3": 5.375, "youngs_modulus_gpa": 96.475, "mean_coordination": 5.474, "mean_bond_length_angstrom": 2.039, "formation_energy_ev_per_atom": -3.414, "static_dielectric_constant": 15.13, "refractive_index": 1.97, "tauc_gap_ev": 4.609, "bulk_modulus_gpa": 71.518, "shear_modulus_gpa": 37.828, "electronic_dielectric_constant": 3.752, "hse06_gap_between_levels_at_gamma_ev": 4.567, "failures": [], "structure_from_the_learned_potential": {"cubic_cell_side_angstrom": 10.951, "positions_angstrom": {"Al": [[9.116, 10.283, 8.843], [8.47, 2.191, 10.357], [10.295, 3.365, 5.443], [1.743, 2.974, 6.91], [1.435, 8.66, 7.558], [7.261, 9.826, 3.068], [1.34, 9.954, 10.208], [4.058, 4.282, 7.227], [4.418, 6.664, 3.585], [9.312, 8.393, 6.331], [0.026, 1.262, 9.494], [6.799, 7.38, 4.779]], "Hf": [[4.657, 1.169, 1.763], [4.139, 4.444, 1.63], [9.685, 0.757, 1.703], [6.668, 7.026, 1.082], [8.471, 5.539, 6.316], [10.1, 6.246, 3.368], [0.366, 0.215, 6.498], [7.22, 2.88, 7.362], [6.722, 10.05, 6.98], [2.94, 2.151, 9.787], [9.673, 8.65, 1.028]], "O": [[10.694, 10.244, 0.469], [10.586, 4.614, 1.753], [9.225, 1.136, 9.068], [0.104, 8.944, 6.327], [7.177, 10.225, 9.124], [8.738, 1.738, 3.179], [8.202, 3.852, 0.289], [4.27, 5.874, 7.849], [1.04, 6.005, 4.136], [5.614, 5.077, 10.948], [0.686, 4.193, 6.248], [7.185, 5.026, 7.989], [0.615, 1.448, 2.117], [3.107, 3.887, 5.789], [1.874, 1.609, 5.714], [1.622, 0.78, 10.351], [2.312, 3.618, 2.325], [8.51, 6.238, 1.985], [2.081, 8.89, 0.478], [6.786, 8.12, 3.191], [5.312, 3.158, 7.084], [9.025, 3.679, 6.797], [0.797, 1.859, 7.984], [0.666, 7.468, 8.658], [10.123, 5.154, 9.596], [4.048, 2.677, 0.382], [7.405, 0.99, 6.876], [7.565, 8.861, 0.762], [10.718, 7.983, 2.645], [0.619, 3.085, 4.035], [5.55, 5.902, 2.415], [7.89, 6.31, 10.436], [3.803, 0.988, 8.443], [3.473, 7.928, 2.842], [3.214, 0.875, 3.158], [8.947, 10.025, 2.51], [8.945, 9.967, 7.105], [7.347, 10.542, 4.712], [5.006, 0.2, 10.898], [0.616, 10.825, 4.36], [5.267, 2.885, 2.593], [3.095, 6.016, 0.704], [4.948, 10.765, 6.319], [5.101, 8.125, 0.436], [7.092, 2.802, 9.373], [9.934, 1.558, 5.657], [2.495, 9.352, 8.903], [10.458, 6.963, 0.215], [2.171, 10.214, 6.635], [4.981, 7.309, 5.125], [0.1, 10.434, 8.739], [2.793, 3.605, 8.304], [3.56, 5.16, 3.612], [6.982, 5.663, 5.045], [1.533, 3.464, 10.693], [7.088, 2.63, 5.055], [5.014, 8.822, 7.813], [2.606, 7.661, 6.595], [9.325, 8.739, 9.758], [9.244, 7.209, 4.948], [7.33, 8.275, 6.177], [6.096, 10.838, 2.233], [10.21, 2.137, 0.104], [9.221, 7.015, 7.51], [7.914, 0.807, 0.432], [9.416, 4.641, 4.542]], "Sr": [[4.661, 1.882, 5.116], [1.878, 5.599, 9.556], [7.451, 3.982, 3.058], [1.547, 8.564, 4.248]], "Ti": [[1.504, 1.309, 3.823], [0.796, 3.2, 1.358], [6.993, 4.719, 9.86], [3.689, 10.352, 7.684], [6.627, 10.405, 10.92], [8.191, 1.23, 4.924], [1.911, 4.468, 4.355], [9.49, 5.301, 0.35], [3.389, 7.824, 1.008], [9.962, 7.092, 9.222], [4.324, 7.398, 6.899]]}}, "structure_relaxed_by_dft": {"cubic_cell_side_angstrom": 10.924, "positions_angstrom": {"Al": [[9.083, 10.266, 8.811], [8.433, 2.187, 10.337], [10.269, 3.355, 5.42], [1.752, 2.983, 6.901], [1.444, 8.632, 7.529], [7.237, 9.794, 3.047], [1.332, 9.931, 10.18], [4.069, 4.278, 7.219], [4.416, 6.644, 3.593], [9.287, 8.373, 6.303], [0.02, 1.274, 9.479], [6.806, 7.357, 4.76]], "Hf": [[4.64, 1.161, 1.757], [4.134, 4.429, 1.655], [9.66, 0.752, 1.69], [6.637, 6.996, 1.073], [8.458, 5.532, 6.291], [10.075, 6.235, 3.339], [0.349, 0.214, 6.503], [7.225, 2.868, 7.34], [6.695, 10.014, 6.957], [2.934, 2.151, 9.769], [9.641, 8.629, 1.008]], "O": [[10.663, 10.232, 0.45], [10.567, 4.627, 1.752], [9.192, 1.142, 9.044], [0.106, 8.907, 6.312], [7.163, 10.2, 9.094], [8.714, 1.726, 3.172], [8.171, 3.84, 0.288], [4.29, 5.865, 7.854], [1.038, 5.996, 4.107], [5.601, 5.081, 0.025], [0.697, 4.193, 6.207], [7.173, 5.021, 7.961], [0.613, 1.434, 2.106], [3.114, 3.881, 5.79], [1.864, 1.618, 5.702], [1.62, 0.781, 10.329], [2.317, 3.583, 2.358], [8.486, 6.229, 1.962], [2.046, 8.858, 0.482], [6.764, 8.091, 3.167], [5.314, 3.147, 7.074], [9.024, 3.676, 6.788], [0.798, 1.878, 7.976], [0.674, 7.446, 8.627], [10.109, 5.127, 9.557], [4.043, 2.678, 0.392], [7.362, 0.978, 6.861], [7.536, 8.831, 0.741], [10.699, 7.965, 2.618], [0.585, 3.074, 4.004], [5.546, 5.875, 2.43], [7.866, 6.287, 10.397], [3.785, 1.002, 8.401], [3.469, 7.905, 2.852], [3.204, 0.853, 3.147], [8.922, 9.989, 2.493], [8.93, 9.957, 7.065], [7.312, 10.505, 4.692], [4.981, 0.214, 10.848], [0.585, 10.801, 4.358], [5.255, 2.86, 2.614], [3.071, 5.982, 0.736], [4.914, 10.712, 6.278], [5.06, 8.084, 0.431], [7.067, 2.802, 9.353], [9.904, 1.56, 5.656], [2.489, 9.324, 8.885], [10.433, 6.936, 0.201], [2.155, 10.196, 6.616], [4.991, 7.295, 5.119], [0.098, 10.422, 8.702], [2.799, 3.61, 8.298], [3.552, 5.147, 3.615], [6.963, 5.636, 5.026], [1.537, 3.456, 10.693], [7.096, 2.637, 5.057], [5.018, 8.809, 7.818], [2.628, 7.644, 6.578], [9.307, 8.723, 9.724], [9.197, 7.207, 4.909], [7.316, 8.237, 6.179], [6.074, 10.788, 2.197], [10.179, 2.143, 0.104], [9.223, 6.997, 7.475], [7.89, 0.804, 0.434], [9.396, 4.638, 4.525]], "Sr": [[4.667, 1.883, 5.1], [1.881, 5.592, 9.553], [7.426, 3.977, 3.061], [1.544, 8.559, 4.228]], "Ti": [[1.494, 1.302, 3.824], [0.799, 3.194, 1.39], [6.959, 4.716, 9.825], [3.676, 10.331, 7.663], [6.598, 10.377, 10.889], [8.173, 1.215, 4.911], [1.895, 4.457, 4.354], [9.465, 5.272, 0.336], [3.359, 7.793, 1.024], [9.945, 7.068, 9.192], [4.346, 7.385, 6.891]]}}, "run_times": ["melt and quench on the learned potential PET-MAD-S 1.6 (with VASP's single points, to correct its pressure), 6 runs (96 to 104 atoms): 6,718 to 7,835 s each on 4 vCPUs (AMD EPYC).", "r²SCAN+rVV10 relaxation in VASP, 6 runs (96 to 104 atoms): 415 to 1,137 s each on 16 vCPUs (AMD EPYC, Intel Xeon).", "r²SCAN response to a field in VASP, 4 runs (96 to 104 atoms): 1,217 to 5,052 s each on 16 vCPUs (AMD EPYC).", "r²SCAN+rVV10 force constants in VASP, 4 runs (96 to 104 atoms): 661 to 1,046 s each on 16 vCPUs (AMD EPYC).", "r²SCAN+rVV10 elastic constants in VASP, 5 runs (96 to 104 atoms): 871 to 3,249 s each on 16 vCPUs (AMD EPYC).", "HSE06 levels in VASP, 4 runs (96 to 104 atoms): 196 to 644 s each on 16 vCPUs (AMD EPYC).", "r²SCAN optical spectrum in VASP, 4 runs (96 to 104 atoms): 452 to 1,016 s each on 16 vCPUs (AMD EPYC, Intel Xeon).", "r²SCAN+rVV10 elastic constants in VASP, with no result: 2,063 s on 16 vCPUs (AMD EPYC)."]}